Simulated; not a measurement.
{"formula": "K3PmTb2Se6", "space_group": "C2/m", "property": "band gap", "method": {"name": "HSE06, without phonons or spin–orbit coupling", "program": "our DFT code", "known_error": "In our tests on six semiconductors with 4f electrons in the core, HSE06's gap was narrower than the measured one, mostly an edge of absorption, by 0.35 eV on average and by up to 0.6."}, "notes": ["HSE06's band edges were sought on its k-mesh, at points where the ground state's bands lie at or near their edges, and where its own levels pointed to a narrower gap. So a place that symmetry doesn't fix is usually taken from those bands, and is only rough.", "Real 4f levels can lie within the gap, and absorb light below it.", "Coordinates of k are in the reciprocal axes of the conventional cell.", "The remaining notes are on the crystal's structure and ground state.", "Pm and Tb are calculated as trivalent, with their 4f electrons held in the core, so those moments and levels are left out. Their PAW files are pslibrary's, regenerated with an added f projector that was set by agreement with VASP."], "values": {"band_gap_eV": 2.67, "gap_type": "indirect", "valence_top_at": "Γ", "conduction_bottom_at": "zone-boundary point k = (0, 1, 0)", "least_direct_gap_eV": 3.16, "least_direct_gap_at": "near k = (0, 0.85, 0)"}, "structure": {"cell": {"a": 7.306, "b": 12.656, "c": 7.942, "beta": 107.87}, "sites": [["K", "2a", 0, 0, 0], ["K", "4g", 0, 0.3345, 0], ["Pm", "2d", 0, 0.5, 0.5], ["Tb", "4h", 0, 0.1668, 0.5], ["Se", "4i", 0.2311, 0, 0.7097], ["Se", "8j", 0.2395, 0.3306, 0.7101]], "relaxed_in": "r²SCAN+rVV10", "starting_structure": "a calculated one from the Alexandria database"}, "ground_state": {"method": "r²SCAN+rVV10", "program": "our DFT code", "energy_above_hull_meV_per_atom": 1, "band_gap_eV": 2.19, "magnetic_order_without_4f_moments": "none"}, "run_times": {"this_property": ["Our DFT code, HSE06 single point with band energies (12 atoms, 30 k-points, bands at 6 k-points): 4.2 min on 16 vCPUs (Intel Xeon)."]}}